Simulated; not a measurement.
{"formula": "BaAl4Sb2O12", "space_group": "I4/m", "property": "Seebeck coefficient against doping and temperature", "of": {"carriers": "holes"}, "method": {"name": "Boltzmann equation at a constant relaxation time, on HSE06's bands with spin–orbit coupling, as our own script fitted them to its levels and r²SCAN's", "program": "The DFT code and BoltzTraP2 26.3.1", "known_error": "In our only tests with gaps over 1 eV in r²SCAN, on three oxides and TiCoSb, whose gaps reach 2.2 eV, it fell short of all 14 measured coefficients, typically by a third."}, "notes": ["BoltzTraP2 interpolated the bands from 60 k-points that symmetry leaves distinct, and misses further points near the edges by about 2 meV.", "Each mass is that of one parabolic band with as many holes and the same conductivity or Seebeck coefficient.", "The values without an axis are for grains of all orientations side by side.", "While one sign of carrier conducts, the coefficient depends on how the relaxation time changes with energy, and not on its length. The second set of values has scattering in proportion to the density of states, which in doped crystals missed measurements by more, nearly always falling short, and sometimes had the wrong sign.", "The highest power factor is sought among the dopings of 10¹⁷ to 10²¹ per cm³ that give the coefficient the carriers' own sign, and leave the Fermi level within 0.5 eV of the gap.", "Doping only moves the Fermi level in the static crystal's bands, which is crude at 10²¹ per cm³. Phonon drag and polarons are left out, and whether the crystal can be so doped or so heated isn't calculated.", "The remaining notes are on the crystal's structure and ground state.", "The gap in r²SCAN is typically 20 to 30% too narrow, by our tests."], "structure": {"cell": {"a": 9.88, "c": 8.784}, "sites": [["Ba", "4e", 0, 0, 0.2153], ["Al", "16i", 0.1499, 0.3341, 0.1654], ["Sb", "8h", 0.1628, 0.6495, 0], ["O", "8h", 0.1495, 0.1997, 0], ["O", "8h", 0.1582, 0.4525, 0], ["O", "16i", 0.0382, 0.6688, 0.1743], ["O", "16i", 0.1564, 0.2024, 0.3315]], "relaxed_in": "r²SCAN", "starting_structure": "a calculated one from the Materials Project"}, "values": {"net_doping_per_cm3": [1e+18, 1e+19, 1e+20, 1e+21], "seebeck_coefficient_microvolt_per_K": {"300 K": [586, 389, 200, 52], "600 K": [668, 470, 274, 90], "900 K": [716, 518, 321, 134]}, "seebeck_coefficient_with_scattering_by_density_of_states_microvolt_per_K": {"300 K": [529, 332, 148, 10], "600 K": [613, 415, 220, 39], "900 K": [662, 464, 266, 76]}, "seebeck_coefficient_by_axis_microvolt_per_K": {"a": {"300 K": [584, 386, 197, 49], "600 K": [662, 464, 267, 79], "900 K": [703, 505, 307, 114]}, "c": {"300 K": [593, 396, 209, 58], "600 K": [683, 484, 289, 110], "900 K": [741, 543, 346, 165]}}, "conductivity_over_relaxation_time_1e18_per_ohm_m_s": {"300 K": [0.013, 0.13, 1.2, 9.6], "600 K": [0.01, 0.1, 0.98, 7.3], "900 K": [0.0073, 0.073, 0.71, 5.5]}, "conductivity_over_relaxation_time_by_axis_1e18_per_ohm_m_s": {"a": {"300 K": [0.013, 0.13, 1.3, 9.5], "600 K": [0.01, 0.1, 1.0, 7.1], "900 K": [0.0072, 0.072, 0.69, 5.1]}, "c": {"300 K": [0.011, 0.11, 1.1, 9.8], "600 K": [0.0096, 0.096, 0.94, 7.7], "900 K": [0.0077, 0.076, 0.75, 6.3]}}, "fermi_level_below_the_valence_band_top_eV": {"300 K": [-0.11, -0.05, 0.02, 0.15], "600 K": [-0.29, -0.17, -0.04, 0.12], "900 K": [-0.49, -0.31, -0.13, 0.08]}, "conductivity_mass_in_electron_masses": {"300 K": [2.2, 2.2, 2.3, 2.9], "600 K": [2.8, 2.8, 2.9, 3.9], "900 K": [3.8, 3.9, 4.0, 5.1]}, "seebeck_mass_in_electron_masses": {"300 K": [2.1, 2.1, 2.1, 1.8], "600 K": [1.9, 1.9, 1.9, 1.6], "900 K": [1.9, 1.9, 1.9, 1.7]}, "highest_power_factor_over_relaxation_time_1e10_W_per_m_K2_s": {"300 K": 5.4, "600 K": 9.3, "900 K": 11}, "doping_at_that_power_factor_per_cm3": {"300 K": 2e+20, "600 K": 3e+20, "900 K": 5e+20}, "seebeck_coefficient_at_that_power_factor_microvolt_per_K": {"300 K": 140, "600 K": 179, "900 K": 187}, "gap_of_these_bands_eV": 5.46}, "ground_state": {"method": "r²SCAN", "program": "dft", "energy_above_hull_meV_per_atom": 0, "magnetic_order": "none"}, "notes_on_the_results": {"notes": ["The bands are r²SCAN's, corrected by a fit to HSE06's own levels at 34 k-points. Near the edges the fit misses a point that is left out of it by about 3 meV, on average.", "The bands have a gap of 5.46 eV, against a gap of 4.39 eV in r²SCAN with spin–orbit coupling.", "Within 0.3 eV of their top, the valence bands have maxima at Γ (one valley)."]}, "run_times": {"this_property": ["r²SCAN+SOC single point with band energies, 4 runs (38 atoms, 3×3×3 k-mesh): from 21 s (bands at 4 k-points) to 61 s (bands at 45 k-points) on 16 vCPUs (AMD EPYC), summing to 2.5 min.", "Gaussian-process model of a hybrid's correction to the bands, 3 runs: 1 to 2 s each on 4 vCPUs (AMD EPYC), summing to 5 s.", "HSE06+SOC single point with band energies, 4 runs (38 atoms, 2×2×2 k-mesh, light settings): from 71 s (bands at 6 k-points) to 1.9 min (bands at 9 k-points) on 32 vCPUs, summing to 6.0 min.", "BoltzTraP2, band interpolation and Boltzmann transport (38 atoms, 22 bands, 60 irreducible k-points): 4 s on 4 vCPUs (AMD EPYC).", "BoltzTraP2, band interpolation and search for valleys (38 atoms, 22 bands, 60 irreducible k-points): 3 s on 4 vCPUs (AMD EPYC).", "Together these used 3.8 vCPU-hours."]}}